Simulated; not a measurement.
{"formula": "Na2SiH6", "space_group": "Fm-3m", "property": "spin–orbit splittings at the band edges", "method": {"name": "r²SCAN with spin–orbit coupling", "program": "dft", "known_error": "In our tests on 11 semiconductors with no atom heavier than tellurium, r²SCAN's split-off energies were typically 5% under the measured ones (in Carrier and Wei, arXiv:cond-mat/0403409), while its gaps are usually too narrow, and its spin splittings have had only one test against measurement (Sakano et al., arXiv:1205.3005)."}, "notes": ["The bands, and so the gap, were made self-consistent with spin–orbit coupling, with no atom moved.", "The crystal has an inversion, which with time reversal keeps every level twofold, so no band's spins are split.", "The remaining notes are on the crystal's structure and ground state.", "The gap in r²SCAN is typically 20 to 30% too narrow, by our tests."], "structure": {"cell": {"a": 7.059}, "sites": [["Na", "8c", 0.25, 0.25, 0.25], ["Si", "4a", 0, 0, 0], ["H", "24e", 0.2266, 0, 0]], "relaxed_in": "r²SCAN", "starting_structure": "a calculated one, made by putting other elements into a structure from the Materials Project or the Crystallography Open Database and relaxing it with the learned potential PET-OMat"}, "values": {"r²SCAN_gap_without_the_coupling_eV": 2.0, "r²SCAN_gap_with_the_coupling_eV": 2.0, "valence_top_at": "X", "conduction_bottom_at": "Γ", "valence_spin_splitting_meV": 0, "valence_spin_splitting_coefficient_α_eV_Å": 0, "conduction_spin_splitting_meV": 0, "conduction_spin_splitting_coefficient_α_eV_Å": 0}, "ground_state": {"method": "r²SCAN", "program": "dft", "energy_above_hull_meV_per_atom": 0, "magnetic_order": "none"}, "notes_on_the_results": {"notes": ["Without the coupling, neither edge is a threefold level that lies clear of the other bands, so no split-off energy is given."]}, "run_times": {"this_property": ["r²SCAN+SOC single point with band energies (9 atoms, 5×5×5 k-mesh, with a search for the band edges over many further k-points): 5 s on 16 vCPUs (AMD EPYC)."]}}